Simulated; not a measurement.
{"series": "Core levels after a step on several surfaces: first InMe₃ binds at X–H and loses Me as CH₄; and in this step H₂O replaces the grafted group's Me with OH, releasing CH₄", "what_changes": "the surface", "about": "These values are gathered from the members' own records, and the series may have further members that aren't given here. A pair of members is compared in the methods that have both. The methods disagree on it if two put it in opposite orders, each by more than any stated margin, and it's otherwise too close to tell if one is within that margin. Signs are counted likewise. A percentage is null where the mean size is within the margin. Agreement between methods doesn't show that they're right.", "quantities": [{"quantity": "In 3d5/2 binding energy from the clean face's vacuum level, in eV", "methods_and_checks": ["Plane-wave PAW DFT in VASP 6.6.1, as the difference of total energies with and without a core hole, corrected on a surface for the hole's periodic images. Each functional takes the same structure, which r²SCAN+rVV10 in our DFT code relaxed, mostly from a learned potential's proposal. Each element's binding energies are tied to one measured line, so the functionals' agreement on their size shows little, and it's their changes between members that test them. The runs have a frozen core, and on our test molecules r²SCAN's 2p shifts of Al, Si, P and S were on average 6 to 7% larger than all-electron PySCF's, by up to 0.6 eV, and some metals' were off by as large a share or more. A small shift whose initial- and final-state parts nearly cancel can be off by a larger one. A member with unlike atoms of an element gives the sort that its note names. Unless the quantity names an element, that atom can be of another element from one member to the next, as the one that binds comes first. Outside metals each face has its own zero, its vacuum level, so a change of binding energy between faces includes that of their potentials, and spectra wouldn't show it as it stands. Members can differ in their site and coverage, and their own records have the known errors."], "members": [{"member": "hydroxylated bixbyite In₂O₃(111), with 3.4 bridging OH per nm²", "note": "3d5/2 of In in CH4InO, bonded to O and C, and to 2 O of the surface; its own record has a doubt; its sort is unchecked against measurements", "r²SCAN": 449.24, "HSE06": 449.28, "PBEsol": 449.21}, {"member": "hydroxylated rutile SnO₂(110), with 4.7 terminal OH and 4.7 bridging OH per nm²", "note": "3d5/2 of In in CH4InO, bonded to O and C, and to 2 O of the surface; its sort is unchecked against measurements", "r²SCAN": 450.64, "HSE06": 450.72, "PBEsol": 450.51}, {"member": "hydroxylated wurtzite ZnO(0001), with 5.6 bridging OH per nm²", "note": "3d5/2 of In in CH4InO, bonded to O and C, and to 2 O of the surface; its own record has a doubt; its sort is unchecked against measurements", "r²SCAN": 447.83, "HSE06": 447.88, "PBEsol": 447.8}, {"member": "α-cristobalite SiO₂(101) with 4.9 single silanols per nm²", "note": "3d5/2 of In in CH4InO, bonded to O and C, and to 2 O of the surface; its sort is unchecked against measurements", "r²SCAN": 451.09, "HSE06": 451.14, "PBEsol": 451.03}], "agreement": {"margin": 0.1, "all methods": {"on_each_member's_sign": {"agree": 4, "disagree": 0}, "on_each_pair's_order": {"agree": 6, "disagree": 0}}, "HSE06 against r²SCAN": {"on_each_member's_sign": {"agree": 4, "disagree": 0}, "on_each_pair's_order": {"agree": 6, "disagree": 0}, "mean_difference": 0.055, "mean_absolute_difference_as_percent_of_the_mean_size": 0.0, "mean_absolute_difference_in_changes_between_members_as_percent_of_their_mean_size": 1.1}, "PBEsol against r²SCAN": {"on_each_member's_sign": {"agree": 4, "disagree": 0}, "on_each_pair's_order": {"agree": 6, "disagree": 0}, "mean_difference": -0.0625, "mean_absolute_difference_as_percent_of_the_mean_size": 0.0, "mean_absolute_difference_in_changes_between_members_as_percent_of_their_mean_size": 3.0}}}, {"quantity": "O 1s binding energy from the clean face's vacuum level, in eV", "methods_and_checks": ["Plane-wave PAW DFT in VASP 6.6.1, as the difference of total energies with and without a core hole, corrected on a surface for the hole's periodic images. Each functional takes the same structure, which r²SCAN+rVV10 in our DFT code relaxed, mostly from a learned potential's proposal. Each element's binding energies are tied to one measured line, so the functionals' agreement on their size shows little, and it's their changes between members that test them. The runs have a frozen core, and on our test molecules r²SCAN's 2p shifts of Al, Si, P and S were on average 6 to 7% larger than all-electron PySCF's, by up to 0.6 eV, and some metals' were off by as large a share or more. A small shift whose initial- and final-state parts nearly cancel can be off by a larger one. A member with unlike atoms of an element gives the sort that its note names. Unless the quantity names an element, that atom can be of another element from one member to the next, as the one that binds comes first. Outside metals each face has its own zero, its vacuum level, so a change of binding energy between faces includes that of their potentials, and spectra wouldn't show it as it stands. Members can differ in their site and coverage, and their own records have the known errors."], "members": [{"member": "hydroxylated bixbyite In₂O₃(111), with 3.4 bridging OH per nm²", "note": "1s of O in CH4InO, bonded to H and In; its own record has a doubt; its sort is unchecked against measurements", "r²SCAN": 535.84, "HSE06": 535.79, "PBEsol": 535.9}, {"member": "hydroxylated rutile SnO₂(110), with 4.7 terminal OH and 4.7 bridging OH per nm²", "note": "1s of O in CH4InO, bonded to H and In; its sort is unchecked against measurements", "r²SCAN": 537.34, "HSE06": 537.33, "PBEsol": 537.33}, {"member": "hydroxylated wurtzite ZnO(0001), with 5.6 bridging OH per nm²", "note": "1s of O in CH4InO, bonded to H and In, and to Zn of the surface; its own record has a doubt; its sort is unchecked against measurements", "r²SCAN": 534.72, "HSE06": 534.69, "PBEsol": 534.72}, {"member": "α-cristobalite SiO₂(101) with 4.9 single silanols per nm²", "note": "1s of O in CH4InO, bonded to H and In; its sort is unchecked against measurements", "r²SCAN": 537.38, "HSE06": 537.34, "PBEsol": 537.43}], "agreement": {"margin": 0.1, "all methods": {"on_each_member's_sign": {"agree": 4, "disagree": 0}, "on_each_pair's_order": {"agree": 5, "disagree": 0, "too_close_to_tell": 1}}, "HSE06 against r²SCAN": {"on_each_member's_sign": {"agree": 4, "disagree": 0}, "on_each_pair's_order": {"agree": 5, "disagree": 0, "too_close_to_tell": 1}, "mean_difference": -0.0325, "mean_absolute_difference_as_percent_of_the_mean_size": 0.0, "mean_absolute_difference_in_changes_between_members_as_percent_of_their_mean_size": 1.4}, "PBEsol against r²SCAN": {"on_each_member's_sign": {"agree": 4, "disagree": 0}, "on_each_pair's_order": {"agree": 5, "disagree": 0, "too_close_to_tell": 1}, "mean_difference": 0.025, "mean_absolute_difference_as_percent_of_the_mean_size": 0.0, "mean_absolute_difference_in_changes_between_members_as_percent_of_their_mean_size": 2.7}}}, {"quantity": "C 1s binding energy from the clean face's vacuum level, in eV", "methods_and_checks": ["Plane-wave PAW DFT in VASP 6.6.1, as the difference of total energies with and without a core hole, corrected on a surface for the hole's periodic images. Each functional takes the same structure, which r²SCAN+rVV10 in our DFT code relaxed, mostly from a learned potential's proposal. Each element's binding energies are tied to one measured line, so the functionals' agreement on their size shows little, and it's their changes between members that test them. The runs have a frozen core, and on our test molecules r²SCAN's 2p shifts of Al, Si, P and S were on average 6 to 7% larger than all-electron PySCF's, by up to 0.6 eV, and some metals' were off by as large a share or more. A small shift whose initial- and final-state parts nearly cancel can be off by a larger one. A member with unlike atoms of an element gives the sort that its note names. Unless the quantity names an element, that atom can be of another element from one member to the next, as the one that binds comes first. Outside metals each face has its own zero, its vacuum level, so a change of binding energy between faces includes that of their potentials, and spectra wouldn't show it as it stands. Members can differ in their site and coverage, and their own records have the known errors."], "members": [{"member": "hydroxylated bixbyite In₂O₃(111), with 3.4 bridging OH per nm²", "note": "1s of C in CH4InO, bonded to 3 H and In; its own record has a doubt; its sort is unchecked against measurements", "r²SCAN": 288.72, "HSE06": 288.78, "PBEsol": 288.81}, {"member": "hydroxylated rutile SnO₂(110), with 4.7 terminal OH and 4.7 bridging OH per nm²", "note": "1s of C in CH4InO, bonded to 3 H and In; its sort is unchecked against measurements", "r²SCAN": 289.82, "HSE06": 289.9, "PBEsol": 289.84}, {"member": "hydroxylated wurtzite ZnO(0001), with 5.6 bridging OH per nm²", "note": "1s of C in CH4InO, bonded to 3 H and In; its own record has a doubt; its sort is unchecked against measurements", "r²SCAN": 287.69, "HSE06": 287.79, "PBEsol": 287.78}, {"member": "α-cristobalite SiO₂(101) with 4.9 single silanols per nm²", "note": "1s of C in CH4InO, bonded to 3 H and In; its sort is unchecked against measurements", "r²SCAN": 290.17, "HSE06": 290.23, "PBEsol": 290.26}], "agreement": {"margin": 0.1, "all methods": {"on_each_member's_sign": {"agree": 4, "disagree": 0}, "on_each_pair's_order": {"agree": 6, "disagree": 0}}, "HSE06 against r²SCAN": {"on_each_member's_sign": {"agree": 4, "disagree": 0}, "on_each_pair's_order": {"agree": 6, "disagree": 0}, "mean_difference": 0.075, "mean_absolute_difference_as_percent_of_the_mean_size": 0.0, "mean_absolute_difference_in_changes_between_members_as_percent_of_their_mean_size": 1.6}, "PBEsol against r²SCAN": {"on_each_member's_sign": {"agree": 4, "disagree": 0}, "on_each_pair's_order": {"agree": 6, "disagree": 0}, "mean_difference": 0.0725, "mean_absolute_difference_as_percent_of_the_mean_size": 0.0, "mean_absolute_difference_in_changes_between_members_as_percent_of_their_mean_size": 2.5}}}, {"quantity": "shift from the substrate's own line, of a surface atom that the species has changed, in eV", "methods_and_checks": ["Plane-wave PAW DFT in VASP 6.6.1, as the difference of total energies with and without a core hole, corrected on a surface for the hole's periodic images. Each functional takes the same structure, which r²SCAN+rVV10 in our DFT code relaxed, mostly from a learned potential's proposal. Each element's binding energies are tied to one measured line, so the functionals' agreement on their size shows little, and it's their changes between members that test them. The runs have a frozen core, and on our test molecules r²SCAN's 2p shifts of Al, Si, P and S were on average 6 to 7% larger than all-electron PySCF's, by up to 0.6 eV, and some metals' were off by as large a share or more. A small shift whose initial- and final-state parts nearly cancel can be off by a larger one. A member with unlike atoms of an element gives the sort that its note names. Unless the quantity names an element, that atom can be of another element from one member to the next, as the one that binds comes first. Outside metals each face has its own zero, its vacuum level, so a change of binding energy between faces includes that of their potentials, and spectra wouldn't show it as it stands. Members can differ in their site and coverage, and their own records have the known errors."], "members": [{"member": "hydroxylated bixbyite In₂O₃(111), with 3.4 bridging OH per nm²", "note": "1s of surface O bonded to 3 In, and to In of the species; its own record has a doubt; its sort is unchecked against measurements", "r²SCAN": 0.36, "HSE06": 0.36, "PBEsol": 0.36}, {"member": "hydroxylated rutile SnO₂(110), with 4.7 terminal OH and 4.7 bridging OH per nm²", "note": "1s of surface O bonded to 2 Sn, and to In of the species; its sort is unchecked against measurements", "r²SCAN": 0.13, "HSE06": 0.13, "PBEsol": 0.18}, {"member": "hydroxylated wurtzite ZnO(0001), with 5.6 bridging OH per nm²", "note": "1s of surface O bonded to 2 Zn, and to In of the species; its own record has a doubt; its sort is unchecked against measurements. Its polar slab has a field that, by a PBEsol test of one ending, lowers the top's lines against the substrate's own by roughly 0.2 eV, which can be most of a shift.", "r²SCAN": -0.88, "HSE06": -0.81, "PBEsol": -0.89}, {"member": "α-cristobalite SiO₂(101) with 4.9 single silanols per nm²", "note": "1s of surface O bonded to Si, and to In of the species; its sort is unchecked against measurements", "r²SCAN": -1.65, "HSE06": -1.67, "PBEsol": -1.56}], "agreement": {"margin": 0.1, "all methods": {"on_each_member's_sign": {"agree": 4, "disagree": 0}, "on_each_pair's_order": {"agree": 6, "disagree": 0}}, "HSE06 against r²SCAN": {"on_each_member's_sign": {"agree": 4, "disagree": 0}, "on_each_pair's_order": {"agree": 6, "disagree": 0}, "mean_difference": 0.0125, "mean_absolute_difference_as_percent_of_the_mean_size": 3.0, "mean_absolute_difference_in_changes_between_members_as_percent_of_their_mean_size": 3.8}, "PBEsol against r²SCAN": {"on_each_member's_sign": {"agree": 4, "disagree": 0}, "on_each_pair's_order": {"agree": 6, "disagree": 0}, "mean_difference": 0.0325, "mean_absolute_difference_as_percent_of_the_mean_size": 5.0, "mean_absolute_difference_in_changes_between_members_as_percent_of_their_mean_size": 5.0}}}]}